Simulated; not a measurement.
{"formula": "CuI3", "space_group": "P-1", "property": "orbital make-up of the electronic states", "method": {"name": "r²SCAN+rVV10, with Löwdin's projections of the states", "program": "our DFT code", "known_error": "In our tests on 61 crystals, our DFT code and VASP agreed within 0.05 eV on a centre and 1 point on a share nine times in ten, but another choice of orbitals often changes a share by 10 to 60% of itself, and typically moves a centre by 0.1 eV, or by 0.3 for an early metal's d and 0.7 for a metal's p."}, "notes": ["Our DFT code projects the states on free atoms' orbitals, made orthogonal by Löwdin's method, and our own script averages over energy, so counts and shares are approximate.", "A shell's centre is the mean energy of the middle 80% of its filled states, over all its element's atoms, and its marks are the means around their 10% and 90% points. Its count includes its share of the bonds, so a formally empty shell has one too.", "Energies are from the Fermi level, and states are counted down to −12 eV, or −17 for I 5p. A shell may have gaps between its marks, so its centre is a mean and needn't be a level. Weight in a distant band can pull a mark far out, and the centre too.", "Densities of states are of both spins, and are converged to about 5%, except beside narrow peaks and in dips. Those at the Fermi level are averaged over about 0.1 eV, so beside a steep edge they take in its tail.", "The rest of the states lies in shells that aren't named, such as most elements' outer s, or in no orbital, as between the atoms. Most metals' empty p shells aren't projected on, so their neighbours' counts and shares take in part of that weight.", "These states are calculated without spin–orbit coupling, which would split I 5p.", "The remaining notes are on the crystal's structure and ground state.", "r²SCAN binds monovalent Cu in halides too weakly against divalent Cu and the metal, by 0.3 to 0.5 eV for each Cu atom in our tests against measurement. So it makes the real CuCl, CuBr and CuI unstable, and halides with less Cu too stable.", "Without a U, r²SCAN+rVV10 can turn an insulating oxide or halide with moments into a metal.", "r²SCAN+rVV10 can give a metal moments that are too large, or that the real one lacks, and can choose the wrong order."], "values": {"filled_shells": {"Cu 3d": {"electrons_per_atom": 9.6, "centre_eV": -2.41, "lower_mark_eV": -3.6, "upper_mark_eV": -1.0}, "I 5p": {"electrons_per_atom": 5.2, "centre_eV": -2.5, "lower_mark_eV": -4.7, "upper_mark_eV": -0.7}}, "states_at_the_fermi_level_per_eV_per_atom": 0.12, "mean_states_per_eV_per_atom_in_ranges_from_the_fermi_level": {"−1.5 to 0 eV": 1.1, "−0.3 to 0 eV": 0.56, "0 to 0.3 eV": 0.28, "0 to 1.5 eV": 0.33}, "shares_at_the_fermi_level_percent": {"I 5p": 76, "Cu 3d": 21, "the rest": 3}, "states_at_the_fermi_level_per_eV_per_atom_of_its_element": {"Cu 3d": 0.1, "I 5p": 0.12}}, "structure": {"cell": {"a": 6.361, "b": 7.027, "c": 6.911, "alpha": 114.63, "beta": 90.49, "gamma": 103.85}, "sites": [["Cu", "2i", 0.0535, 0.3013, 0.1048], ["I", "2i", 0.1922, -0.0235, 0.7691], ["I", "2i", 0.2714, 0.6621, 0.0988], ["I", "2i", 0.288, 0.3377, 0.4388]], "relaxed_in": "r²SCAN+rVV10", "starting_structure": "a calculated one from the Alexandria database"}, "ground_state": {"method": "r²SCAN+rVV10", "program": "our DFT code", "energy_above_hull_meV_per_atom": 38, "magnetic_order": "antiferromagnetic"}, "notes_on_the_results": {"notes": ["Within 1.5 eV of the Fermi level the density of states, per eV and atom and averaged over about 0.1 eV, is highest (1.55) at −1.15 eV. Unaveraged, it is under 0.002, as in a gap or a very light band, from about +0.82 to +1.08 eV.", "The remaining notes are on the crystal's structure and ground state.", "Spin–orbit coupling takes the ground state's density of states at the Fermi level from 0.12 to 0.23 per eV per atom."]}, "run_times": {"this_property": ["Our DFT code, r²SCAN+rVV10 single point with density of states (16 atoms, 120 k-points, 560-point k-mesh for the density of states, spin-polarised): 12 min on 16 vCPUs (Intel Xeon)."]}}